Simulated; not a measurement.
{"formula": "Sr3Fe2O5Br2", "space_group": "I4/mmm", "property": "infrared spectrum", "method": {"name": "r²SCAN+U+rVV10 (U = 2.5 eV on Fe), from the harmonic vibrations at Γ and the Born charges, with those charges from Berry phases, and with the electronic permittivity in HSE06", "program": "dft", "known_error": "In our tests of r²SCAN on 200 measured infrared and Raman lines of 41 crystals, half of the frequencies were within 1.6% and nine in ten within 7%, soft ones worst, but no intensity was compared with a measurement; none of those tests was on a magnet."}, "notes": ["In our tests HSE06's electronic permittivity was 5% below the measured one in MnO, and 7 to 25% below PBEsol+U's in four oxides.", "By symmetry, the optical modes are 4A1g + B1g + 5Eg, seen in Raman spectra alone; 5A2u + 6Eu, seen in infrared spectra alone; and B2u, seen in neither.", "Only a few kinds of bond are examined in naming a mode's motion, so it may also stretch others.", "The magnetic order has less symmetry than the atoms, and the modes are averaged over its domains, so any splitting that it causes is left out.", "The lines are at their harmonic, transverse frequencies. Stability away from Γ wasn't calculated. Intensities are areas, averaged over directions and for a mole of the formula as it's written. A relative one has the largest as 100, and is null where symmetry forbids the line. Brackets give the direction of the field that is absorbed. Only the main shares of the kinetic energy are given.", "The remaining notes are on the crystal's structure and ground state.", "In our tests on oxides, the gap in r²SCAN with a U missed measured ones by 0.5 eV on average, and was about as often too wide as too narrow.", "r²SCAN+U+rVV10 can choose the wrong magnetic order, or give one to a crystal that really has none."], "values": {"infrared_active_lines": 11, "strongest_line_cm-1": 294, "its_intensity_km_per_mol": 3689, "total_intensity_km_per_mol": 8217, "highest_polar_longitudinal_frequency_cm-1": 803, "lines": [{"frequency_cm-1": 61, "symmetry": "Eg", "relative_intensity": null, "raman_active": true, "kinetic_energy": "Sr 43%, Br 40%"}, {"frequency_cm-1": 76, "symmetry": "Eu (⊥ c)", "relative_intensity": 7, "raman_active": false, "kinetic_energy": "Sr 77%, Br 21%"}, {"frequency_cm-1": 87, "symmetry": "A2u (∥ c)", "relative_intensity": 4, "raman_active": false, "kinetic_energy": "Br 64%, Sr 30%"}, {"frequency_cm-1": 90, "symmetry": "A1g", "relative_intensity": null, "raman_active": true, "kinetic_energy": "Br 59%, Sr 36%"}, {"frequency_cm-1": 121, "symmetry": "Eu (⊥ c)", "relative_intensity": 0, "raman_active": false, "kinetic_energy": "Br 47%, Sr 21%, O 17%"}, {"frequency_cm-1": 133, "symmetry": "Eg", "relative_intensity": null, "raman_active": true, "kinetic_energy": "Br 57%, Fe 18%, Sr 15%"}, {"frequency_cm-1": 153, "symmetry": "A2u (∥ c)", "relative_intensity": 0, "raman_active": false, "kinetic_energy": "Sr 52%, Fe 31%"}, {"frequency_cm-1": 164, "symmetry": "A1g", "relative_intensity": null, "raman_active": true, "kinetic_energy": "Sr 48%, Br 41%"}, {"frequency_cm-1": 173, "symmetry": "Eu (⊥ c)", "relative_intensity": 12, "raman_active": false, "kinetic_energy": "Sr 54%, O 20%, Fe 20%"}, {"frequency_cm-1": 182, "symmetry": "A2u (∥ c)", "relative_intensity": 2, "raman_active": false, "kinetic_energy": "Sr 73%, Fe 20%"}, {"frequency_cm-1": 187, "symmetry": "Eg", "relative_intensity": null, "raman_active": true, "kinetic_energy": "Fe 48%, Sr 40%"}, {"frequency_cm-1": 239, "symmetry": "B2u", "relative_intensity": null, "raman_active": false, "kinetic_energy": "O 100%"}, {"frequency_cm-1": 243, "symmetry": "Eu (⊥ c)", "relative_intensity": 10, "raman_active": false, "kinetic_energy": "O 77%, Fe 20%"}, {"frequency_cm-1": 251, "symmetry": "B1g", "relative_intensity": null, "raman_active": true, "kinetic_energy": "O 100%"}, {"frequency_cm-1": 275, "symmetry": "A1g", "relative_intensity": null, "raman_active": true, "kinetic_energy": "Fe 68%, O 20%"}, {"frequency_cm-1": 294, "symmetry": "Eu (⊥ c)", "relative_intensity": 100, "raman_active": false, "kinetic_energy": "O 76%, Fe 21%"}, {"frequency_cm-1": 295, "symmetry": "Eg", "relative_intensity": null, "raman_active": true, "kinetic_energy": "O 77%, Fe 21%"}, {"frequency_cm-1": 377, "symmetry": "A2u (∥ c)", "relative_intensity": 25, "raman_active": false, "kinetic_energy": "O 80%, Fe 17%"}, {"frequency_cm-1": 466, "symmetry": "A1g", "relative_intensity": null, "raman_active": true, "kinetic_energy": "O 69%, Fe 28%"}, {"frequency_cm-1": 519, "symmetry": "Eg", "relative_intensity": null, "raman_active": true, "kinetic_energy": "O 97%", "motion": "stretches Fe–O"}, {"frequency_cm-1": 523, "symmetry": "Eu (⊥ c)", "relative_intensity": 49, "raman_active": false, "kinetic_energy": "O 97%", "motion": "stretches Fe–O"}, {"frequency_cm-1": 779, "symmetry": "A2u (∥ c)", "relative_intensity": 14, "raman_active": false, "kinetic_energy": "O 92%", "motion": "stretches Fe–O"}]}, "structure": {"cell": {"a": 3.956, "c": 25.349}, "sites": [["Sr", "2a", 0, 0, 0], ["Sr", "4e", 0, 0, 0.1457], ["Fe", "4e", 0, 0, 0.4261], ["O", "2b", 0, 0, 0.5], ["O", "8g", 0, 0.5, 0.0836], ["Br", "4e", 0, 0, 0.3]], "relaxed_in": "r²SCAN+U+rVV10 (U = 2.5 eV on Fe)", "starting_structure": "a measured one from the Crystallography Open Database"}, "ground_state": {"method": "r²SCAN+U+rVV10", "program": "dft", "energy_above_hull_meV_per_atom": 0, "magnetic_order": "antiferromagnetic"}, "notes_on_the_results": {"notes": ["The Born charges, as means over directions and each element's atoms, are 2.43 for Sr, 3.67 for Fe, −2.42 for O and −1.27 for Br. A line's dipole needn't follow from the mean Born charges, since their principal values run from 2.66 to 4.17 for Fe and from −3.79 to −1.62 for O."]}, "run_times": {"this_property": ["r²SCAN+U+rVV10 finite-difference Γ-point phonons with their ground state (24 atoms, 48 k-points, spin-polarised): 3.2 min on 16 vCPUs (AMD EPYC).", "r²SCAN+U+rVV10 single point with Berry-phase polarisation, 17 runs (24 atoms, 6×6×6 k-mesh, spin-polarised): 21 s to 1.9 min each on 16 vCPUs (AMD EPYC), summing to 20 min.", "HSE06 single point (24 atoms, 24 k-points, spin-polarised): 84 s on 16 vCPUs (AMD EPYC).", "HSE06 DFPT permittivity and Born charges with their ground state (24 atoms, 24 k-points, further k-points of its own for the field's response, spin-polarised): 4.9 min on 32 vCPUs (AMD EPYC).", "Together these used 9.3 vCPU-hours."]}}